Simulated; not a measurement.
{"formula": "Cr5Ga", "space_group": "Cmmm", "property": "orbital make-up of the electronic states", "method": {"name": "r²SCAN, with Löwdin's projections of the states", "program": "our DFT code", "known_error": "In our tests on 61 crystals, our DFT code and VASP agreed within 0.05 eV on a centre and 1 point on a share nine times in ten, but another choice of orbitals often changes a share by 10 to 60% of itself, and typically moves a centre by 0.1 eV, or by 0.3 for an early metal's d and 0.7 for a metal's p."}, "notes": ["Our DFT code projects the states on free atoms' orbitals, made orthogonal by Löwdin's method, and our own script averages over energy, so counts and shares are approximate.", "A shell's centre is the mean energy of the middle 80% of its filled states, over all its element's atoms, and its marks are the means around their 10% and 90% points. Its count includes its share of the bonds, so a formally empty shell has one too.", "Energies are from the valence-band top, and states are counted down to −17 eV. A shell may have gaps between its marks, so its centre is a mean and needn't be a level. Weight in a distant band can pull a mark far out, and the centre too.", "The shares of the highest filled and the lowest empty state are means over any states that are degenerate with them. Those within 0.3 eV can differ, since a flatter band nearby can outweigh that state.", "The rest of the states lies in shells that aren't named, such as most elements' outer s, or in no orbital, as between the atoms. Most metals' empty p shells aren't projected on, so their neighbours' counts and shares take in part of that weight.", "The remaining notes are on the crystal's structure and ground state.", "r²SCAN puts the magnetic metals Cr, Fe and Co too low in energy beside many of their compounds, so one that has been made can seem unstable, most of all where that element is among its competing phases.", "r²SCAN can choose the wrong magnetic order, or give one to a crystal that really has none."], "caution": "The crystal's structure or ground state is in some doubt; see the notes after the results.", "values": {"filled_shells": {"Cr 3d": {"electrons_per_atom": 5.0, "centre_eV": -2.33, "lower_mark_eV": -3.9, "upper_mark_eV": -1.1}, "Ga 4s": {"electrons_per_atom": 1.1, "centre_eV": -7.43, "lower_mark_eV": -8.9, "upper_mark_eV": -2.8}, "Ga 4p": {"electrons_per_atom": 2.6, "centre_eV": -3.39, "lower_mark_eV": -5.5, "upper_mark_eV": -1.0}}, "shares_within_0.3_eV_of_the_valence_band_top_percent": {"Cr 3d": 76, "Ga 4p": 7, "Ga 4s": 1, "the rest": 16}, "shares_within_0.3_eV_of_the_conduction_band_bottom_percent": {"Cr 3d": 85, "Ga 4s": 8, "Ga 4p": 6, "the rest": 2}, "shares_of_the_highest_filled_state_percent": {"Cr 3d": 88, "the rest": 12}, "shares_of_the_lowest_empty_state_percent": {"Cr 3d": 87, "Ga 4s": 12, "the rest": 1}}, "structure": {"cell": {"a": 4.211, "b": 8.909, "c": 4.22}, "sites": [["Cr", "2a", 0, 0, 0], ["Cr", "4i", 0, 0.3292, 0], ["Cr", "4j", 0, 0.1739, 0.5], ["Ga", "2c", 0.5, 0, 0.5]], "relaxed_in": "r²SCAN", "starting_structure": "a calculated one from the Alexandria database"}, "ground_state": {"method": "r²SCAN", "program": "our DFT code", "energy_above_hull_meV_per_atom": 5, "magnetic_order": "antiferromagnetic"}, "notes_on_the_results": {"notes": ["The remaining notes are on the crystal's structure and ground state.", "Calculated moments can open a gap as narrow as this crystal's in one that is really a metal, as r²SCAN's do in TaSe₂, though a real gap may also be wider."]}, "run_times": {"this_property": ["Our DFT code, r²SCAN single point with density of states (12 atoms, 196 k-points, 1,183-point k-mesh for the density of states, spin-polarised): 23 s on 16 vCPUs (AMD EPYC)."]}}